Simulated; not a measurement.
{"formula": "Sr2CaTaO6", "space_group": "P2_1/c", "property": "relaxed structure and formation energy", "method": {"name": "r²SCAN", "program": "dft", "known_error": "On oxides and halides in our tests, it missed measured formation enthalpies by 0.07 eV per atom and volumes by 1% on average. Its competing phases and elements may have used any of our builds. Put on one zero, their energies agreed within 0.13 meV per atom in nine of ten, but about one magnetic run in fifty ended in another state."}, "notes": ["A learned potential took the relaxation's first steps, and DFT finished it. No distortion of lower symmetry was looked for, except any that an order of spins or orbitals brings, so the crystal may be unstable against one.", "The values with spin–orbit coupling rest on a further run, with no atom moved and the spins started along c. All the others leave it out.", "The hull is built from a list of measured and predicted phases of these elements, in the same method. Most of those were relaxed by a learned potential and then loosely by DFT, which in a few left the potential's cell as it was.", "In our tests the cohesive energies of 22 transition metals missed by 0.4 eV per atom on average, and a compound carries its elements' errors in proportion.", "The states at the Fermi level are averaged over about 0.1 eV.", "A label such as O1 counts that element's sites, in the structure's order.", "The formation energy is relative to fcc Sr (ferromagnetic in r²SCAN, unlike the real metal; the moments lower that metal by about 8 meV per Sr atom), fcc Ca, bcc Ta and O₂ molecules.", "Our list of phases has no other structure of this formula, so none was compared.", "r²SCAN can give a metal moments that are too large, or that the real one lacks, and can choose the wrong order."], "caution": "Some of these results are doubtful; see the notes after them.", "structure": {"cell": {"a": 5.807, "b": 5.98, "c": 10.072, "beta": 124.85}, "sites": [["Sr", "4e", 0.2315, 0.0479, 0.7459], ["Ca", "2a", 0, 0, 0], ["Ta", "2d", 0.5, 0, 0.5], ["O", "4e", 0.1834, 0.1902, 0.4568], ["O", "4e", 0.2594, 0.7308, 0.4461], ["O", "4e", 0.3623, 0.0336, 0.2696]], "relaxed_in": "r²SCAN", "before_relaxation": {"source": "a calculated one from the Alexandria database", "space_group": "P2_1/c", "cell": {"a": 5.86, "b": 6.031, "c": 10.178, "beta": 124.87}, "sites": [["Sr", "4e", 0.2332, 0.0471, 0.7463], ["Ca", "2a", 0, 0, 0], ["Ta", "2d", 0.5, 0, 0.5], ["O", "4e", 0.183, 0.1898, 0.4572], ["O", "4e", 0.2591, 0.7303, 0.4449], ["O", "4e", 0.3629, 0.0356, 0.27]]}}, "values": {"formation_energy_eV_per_atom": -3.051, "energy_above_hull_meV_per_atom": 89, "cohesive_energy_eV_per_atom": 6.12, "band_gap_eV": 0.0, "states_at_fermi_level_per_eV_per_atom": 0.42, "unenhanced_sommerfeld_coefficient_mJ_per_K2_per_mol_of_atoms": 0.99, "density_g_per_cm3": 5.7, "volume_Å3_per_atom": 14.35, "magnetic_order": "ferromagnetic", "kind_of_order_is_decided_in_this_method": false, "net_moment_μB_per_formula_unit": 1.0, "formation_energy_with_spin_orbit_eV_per_atom": -3.05, "band_gap_with_spin_orbit_eV": 0.0, "states_at_fermi_level_with_spin_orbit_per_eV_per_atom": 0.43, "dimensions_of_bonding": 3, "is_polar": false, "nearest_neighbours_Å": {"Ta–O": 1.99, "Ca–O": 2.3, "Sr–O": 2.5}, "neighbours": {"Sr": "8 O at 2.50 to 3.01 Å [1 more O at 3.40 Å]", "Ca": "6 O (4 at 2.30 and 2 at 2.32 Å) [CaO₆ octahedron, angles 87 to 93°]", "Ta": "6 O at 1.99 Å [TaO₆ octahedron]", "O1": "1 Ta at 1.99 Å, 1 Ca at 2.30 Å and 3 Sr (1 at 2.53, 1 at 2.78 and 1 at 2.89 Å)", "O2": "1 Ta at 1.99 Å, 1 Ca at 2.32 Å and 3 Sr (1 at 2.55, 1 at 2.70 and 1 at 3.01 Å)", "O3": "1 Ta at 1.99 Å, 1 Ca at 2.30 Å and 2 Sr at 2.50 and 2.59 Å"}, "shortest_distances_of_other_pairs_Å": {"Sr–Ca": 3.38, "Sr–Ta": 3.42}, "lowest_mixture_of_other_formulas": [{"formula": "Sr3CaTa2O9", "space_group": "P2_1/c", "share_of_atoms": 0.75, "formation_energy_eV_per_atom": -3.337, "structure_is_by_analogy": true}, {"formula": "SrO2", "space_group": "C2/c", "share_of_atoms": 0.15, "formation_energy_eV_per_atom": -2.097, "structure_is_from": "OQMD"}, {"formula": "CaO", "space_group": "Fm-3m", "share_of_atoms": 0.1, "formation_energy_eV_per_atom": -3.219, "structure_is_from": "the Materials Project"}], "energy_above_that_mixture_meV_per_atom": 89}, "notes_on_the_results": {"notes": ["Through its 8 O, Sr shares faces with 1 Ca and 1 Ta, edges with 4 Sr, 2 Ca and 2 Ta, and corners with 6 Sr, 1 Ca and 1 Ta. Through its 6 O, Ca shares faces with 2 Sr, edges with 4 Sr, and corners with 2 Sr and 6 Ta. Through its 6 O, Ta shares faces with 2 Sr, edges with 4 Sr, and corners with 2 Sr and 6 Ca.", "The SrO₂ in the mixture lies 9 meV per atom below a measured form, which is in space group I4/mmm (COD 1010114).", "The magnetic order is undecided, since the lowest states are too close to rank with confidence.", "The crystal's carriers and moments are those of holes in its anions' p bands. A functional without exact exchange spreads such holes too far, and so can a hybrid on the same symmetric structure. A real crystal would probably trap them, on single anions or in bonds between two, and not be a magnetic metal."]}, "run_times": {"relaxation_and_ground_state": ["The learned potential PET-MAD, first guess at the structure, which DFT may not use (20 atoms): 17 s on 4 vCPUs (AMD EPYC).", "r²SCAN single point, 2 runs (20 atoms): 21 s (96 k-points, light settings) and 26 s (36 k-points, spin-polarised) on 4 vCPUs (AMD EPYC).", "r²SCAN single point, 21 runs (spin-polarised): from 11 s (20 atoms, 96 k-points, light settings) to 1.9 min (40 atoms, 168 k-points) on 16 vCPUs (AMD EPYC), summing to 11 min.", "r²SCAN relaxation (20 atoms, 140 k-points, spin-polarised, 5 steps): 32 s on 16 vCPUs (AMD EPYC).", "r²SCAN single point with band energies, 2 runs (20 atoms, 336 k-points, spin-polarised): 37 s (bands at 20 k-points) and 66 s (bands at 251 k-points) on 16 vCPUs (AMD EPYC).", "r²SCAN single point with density of states (20 atoms, 64 k-points, 512-point k-mesh for the density of states, spin-polarised): 24 s on 16 vCPUs (AMD EPYC).", "r²SCAN+SOC single point with density of states (20 atoms, 64 k-points, 512-point k-mesh for the density of states): 1.8 min on 16 vCPUs (AMD EPYC).", "Together these used 4.2 vCPU-hours."]}}